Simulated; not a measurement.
{"formula": "CePdSb", "space_group": "P6_3/mmc", "property": "effective masses", "method": {"name": "r²SCAN without spin–orbit coupling or phonons, as the bare bands' conductivity masses, averaged over each edge's carriers at 300 K", "program": "The DFT code and BoltzTraP2 26.3.1", "known_error": "Our tests don't cover masses that fail their checks, or that are from a gap under 0.1 eV."}, "notes": ["The remaining notes are on the crystal's structure and ground state.", "r²SCAN leaves the 4f electron of trivalent Ce at the Fermi level, which can make an insulator a metal. A partly filled 4f shell has several states in r²SCAN, and a calculation can end in one that is up to 0.1 eV per atom above the lowest.", "In our tests on intermetallic compounds and pnictides of trivalent Ce, HSE06 closed so narrow a gap in about half, and widened it in most others. So the gap in r²SCAN can be too wide as well as too narrow, and the crystal may be a metal.", "r²SCAN can choose the wrong magnetic order, or give one to a crystal that really has none."], "caution": "Some of these results are doubtful; see the notes after them.", "values": {"electron_mass_mₑ": null, "hole_mass_mₑ": null}, "structure": {"cell": {"a": 4.608, "c": 8.114}, "sites": [["Ce", "2a", 0, 0, 0], ["Pd", "2c", "1/3", "2/3", 0.25], ["Sb", "2d", "1/3", "2/3", 0.75]], "relaxed_in": "r²SCAN", "starting_structure": "a calculated one from the Materials Project"}, "ground_state": {"method": "r²SCAN", "program": "dft", "energy_above_hull_meV_per_atom": 0, "magnetic_order": "antiferromagnetic", "kind_of_order_is_decided_in_this_method": false}, "notes_on_the_results": {"notes": ["Carrier masses, by BoltzTraP2 on the DFT code's bands in r²SCAN without spin–orbit coupling, whose gap is 0.07 eV. They are averaged over the carriers in all of a band edge's valleys at 300 K, with one relaxation time, and over magnetic domains. The figures in these notes are only a guide, and aren't given as values.", "Electrons: 0.85 mₑ in the ab plane and 1.81 along c, with a harmonic mean of 1.04. Their density-of-states mass, with all bands and valleys, is 1.81 mₑ. At the edge's own wavevector, the next band of its spin lies 0.15 eV higher. Among the states within 0.1 eV of the edge, that vertical distance falls to zero.", "Holes: 0.32 mₑ in the ab plane and 1.35 along c, with a harmonic mean of 0.43. Their density-of-states mass, with all bands and valleys, is 0.82 mₑ. Two bands of one spin meet at the edge.", "The magnetic cell is twice as large as the crystal's primitive cell. That folds the bands, so the next band can be the same one, brought from another wavevector.", "With a gap under 0.1 eV the masses are unsure, since a slight error in the levels could close it, or change a light mass greatly.", "The remaining notes are on the crystal's structure and ground state.", "The magnetic order is undecided, since the lowest states are too close to rank with confidence."]}, "run_times": {"this_property": ["r²SCAN single point with band energies, 6 runs (12 atoms, 432 k-points, spin-polarised): from 2.1 min (bands at 320 k-points) to 2.8 min (bands at 236 k-points) on 16 vCPUs (AMD EPYC), summing to 15 min.", "BoltzTraP2, band interpolation and Boltzmann transport (12 atoms, 28 bands, 746 irreducible k-points): 41 s on 4 vCPUs (AMD EPYC).", "Together these used 3.9 vCPU-hours."]}}